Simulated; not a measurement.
{"formula": "PdPt4Ag", "space_group": "P4/mmm", "property": "magnetic moments under pressure", "method": {"name": "r²SCAN, from cells of slightly less and more volume with the shape and atoms relaxed, at 0 K", "program": "dft", "known_error": "In our tests of r²SCAN on three strongly magnetic metals, the net moment's fall with pressure was within 12% of the measured one in two of them, but three times too small in YFe₂, and in 29 crystals whose d ln m/d ln V was 1 or more, another meta-GGA found no magnetic order in half, and typically differed by a factor of two in the rest."}, "notes": ["The values leave out spin–orbit coupling."], "caution": "The crystal's structure or ground state is in some doubt; see the notes after the results.", "values": {"log_moment_slope_with_log_volume": 22.8, "hydrostatic_bulk_modulus_GPa": 212}, "structure": {"cell": {"a": 2.774, "c": 12.088}, "sites": [["Pd", "1a", 0, 0, 0], ["Pt", "2g", 0, 0, 0.3249], ["Pt", "2h", 0.5, 0.5, 0.1615], ["Ag", "1d", 0.5, 0.5, 0.5]], "relaxed_in": "r²SCAN", "starting_structure": "a calculated one from the Alexandria database"}, "ground_state": {"method": "r²SCAN", "program": "dft", "energy_above_hull_meV_per_atom": 43, "magnetic_order": "ferromagnetic", "kind_of_order_is_decided_in_this_method": false}, "notes_on_the_results": {"notes": ["With 2% less and more volume (steps of 0.02 in ln V), and the shape and atoms relaxed, in the same magnetic order, the pressure changes by +4.49 and −3.98 GPa, which is a bulk modulus of 212 GPa. Each 1% of volume changes a by 0.26% and c by 0.47%.", "The integral of the spin density's size, which is 0.14 μB per atom, changes by −49.79% when squeezed and by +41.45% when stretched, so d ln m/d ln V is 22.81. The net moment changes by −0.367 and +0.304 μB per formula unit.", "The remaining notes are on the crystal's structure and ground state.", "The magnetic order is undecided, since the lowest states are too close to rank with confidence. DFT often gives a metal weak moments that the real one lacks, so this one's may not be real."]}, "run_times": {"this_property": ["r²SCAN relaxation in a fixed cell, 6 runs (6 atoms, 900 k-points, spin-polarised): from 11 s (1 step) to 40 s (4 steps) on 16 vCPUs (Intel Xeon), summing to 2.6 min."]}}